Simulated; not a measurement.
{"formula": "MgCdO2", "space_group": "Cm", "property": "point defect", "of": {"defect": "Li on Mg's site", "site": ["Mg", "2a", 0, 0, 0]}, "method": {"name": "DD-RSH-CAM supercell at one k-point, with the atoms held where r²SCAN left them after a search in PBEsol, and corrected for its size", "program": "VASP 6.6.1, with our DFT code for the band gap and the permittivities, and pydefect 0.10.1 for the correction", "known_error": "Four deep acceptors' levels were 0.4 to 1.2 eV deeper than measured."}, "notes": ["Charges from +1 to −1 were calculated, in a supercell of 72 atoms whose images lie 10.1 Å apart. There, at one mean-value k-point, away from Γ, VASP relaxed eleven defect structures with PBEsol, and then, with r²SCAN, the best at each charge that the defect held. A relaxation stops, often at its first step in the second functional, once it is predicted to gain under 4 meV more in the first or 8 meV in the second, and that gain is counted. One that runs out of steps may have up to 50 meV left. The size correction (after Kumagai and Oba) uses a static permittivity of 7.3 to 8.1 by axis. Of two sites it is on the one that is lowest at a charge of −1, by 0.04 eV in PBEsol. Its other charges were started only there, and on another site its levels may differ.", "VASP then ran DD-RSH-CAM on four of the defect's structures and on the perfect cell, with the atoms held. Those are the states that were stable in r²SCAN or might become so, and the hybrid hasn't tested any other charge. The valence-band top is the perfect cell's highest level, moved by r²SCAN's step from its k-point to the true top, and the gap of 3.7 eV is DD-RSH-CAM's by our DFT code. DD-RSH-CAM's share of exact exchange falls from 100% at short range to 26% at long range, which is the inverse of the crystal's electronic permittivity, and is half way between at 0.4 Å.", "This Li has no valence electron left to give once the defect's charge is −1, so at +1 the further holes are on the host's atoms. Only the nearest neighbours are listed, so longer bonds may be left out.", "The remaining notes are on the crystal's structure and ground state.", "The gap of an oxide of Zn, Cd, In or tetravalent Sn in r²SCAN is often half the real one."], "caution": "Some of these results are doubtful; see the notes after them.", "structure": {"cell": {"a": 11.229, "b": 3.363, "c": 5.952, "beta": 99.67}, "sites": [["Mg", "2a", 0, 0, 0], ["Mg", "2a", 0.2581, 0, 0.7583], ["Cd", "2a", 0.5074, 0, 0.5137], ["Cd", "2a", 0.7488, 0, 0.2342], ["O", "2a", 0.0811, 0, 0.7308], ["O", "2a", 0.3088, 0, 0.4593], ["O", "2a", 0.549, 0, 0.1668], ["O", "2a", 0.8222, 0, 0.9148]], "relaxed_in": "r²SCAN", "starting_structure": "a calculated one from the Alexandria database"}, "values": {"host_band_gap_eV": 3.74, "stable_charges": [1, 0, -1], "transition_levels": [{"charges": "+1/0", "above_valence_band_eV": 1.56, "below_conduction_band_eV": 2.19}, {"charges": "0/-1", "above_valence_band_eV": 1.7, "below_conduction_band_eV": 2.04}]}, "ground_state": {"method": "r²SCAN", "program": "our DFT code", "energy_above_hull_meV_per_atom": 121, "magnetic_order": "none"}, "notes_on_the_results": {"notes": ["As the Fermi level rises through the gap, the defect's charge goes from +1 to 0, then −1. (+1/0) lies 1.56 eV above the valence-band top and 2.19 eV below the conduction-band bottom. (0/−1) lies 1.70 eV above the valence-band top and 2.04 eV below the conduction-band bottom.", "Counting from the valence-band top, the study from r²SCAN's energies, in HSE06's gap of 2.4 eV, has (+1/0) unsettled at 0.02 eV; (0/−1) at 0.88 eV. That puts (0/−1) 1.54 eV below HSE06's conduction-band bottom. That study's energy at a charge of 0 isn't plain r²SCAN's, whose self-interaction tends to spread a carrier. The trapped hole's energy is taken from its orbital, as calculated in the same structure without that carrier.", "At a charge of −1, it has 4 O at 1.99 to 2.03 Å, where Mg had 4 O at 1.98 Å. At a charge of 0, with one unpaired electron and 71% of the atoms' spin on one O, it has 4 O at 1.96 to 2.13 Å, where Mg had 4 O at 1.98 Å. At a charge of +1, it has 4 O at 1.88 to 1.96 Å, where Mg had 4 O at 1.98 Å, and lies 0.4 Å off the site, and 2 O atoms have moved 0.8 to 0.9 Å off their sites, and two O have formed a bond of 1.51 Å.", "At a charge of 0, DD-RSH-CAM leaves a force of 1.1 eV/Å, net of any in the perfect cell, on an atom, so that state might gain up to some tenths of an eV by relaxing. With self-interaction taken out, the study in r²SCAN traps a hole 0.88 eV from the valence-band top, at a charge of 0. Methods can differ by half an eV or more on such a carrier, even on one structure.", "The charge 0 is stable by only 0.07 eV, which is within this method's error, so it may not be stable at all. In the study in r²SCAN, the last hole at a charge of +1 is bound hardly more deeply, if at all, than one that traps itself in the perfect crystal, which gains perhaps 0.16 eV with its self-interaction avoided. So it may belong or pass to the host, and that charge may not be stable. In our tests on nine oxides of Zn, Cd or main-group metals, DD-RSH-CAM's gap was always wider than the measured one, by 0.7 eV on average. So this gap may be too wide, and levels may lie nearer one edge or both than is given.", "The remaining notes are on the crystal's structure and ground state.", "Another structure of this formula, one from OQMD in space group R-3m, lies 62 meV per atom below the crystal."]}, "run_times": {"this_property": ["Our DFT code, r²SCAN DFPT permittivity and Born charges with their ground state (8 atoms, 216 k-points, further k-points of its own for the field's response): 75 s on 16 vCPUs (AMD EPYC).", "Our DFT code, RPA@r²SCAN dielectric matrix at one q-point with its ground state (8 atoms, 6 k-points, 995 empty bands, 150 eV screening cutoff): 15 s on 16 vCPUs (AMD EPYC).", "Our DFT code, DD-RSH-CAM single point (8 atoms, 128 k-points): 70 s on 16 vCPUs (Intel Xeon).", "Our DFT code, r²SCAN single point (8 atoms, 80 k-points): 5 s on 4 vCPUs (AMD EPYC).", "Our DFT code, HSE06 single point (8 atoms, 128 k-points): 41 s on 16 vCPUs (AMD EPYC).", "Our DFT code, r²SCAN single point with band energies (8 atoms, 225 k-points, bands at 4 k-points): 7 s on 4 vCPUs (AMD EPYC).", "Our DFT code, r²SCAN DFPT Γ-point phonons, permittivity and Born charges with their ground state (8 atoms, 216 k-points, further k-points of its own for the field's response): 83 s on 16 vCPUs (AMD EPYC).", "pydefect, finite-size charge corrections, 19 runs: 2 to 4 s each on 4 vCPUs (AMD EPYC), summing to 46 s.", "Its runs, timed or not, include those on the perfect crystal, and the semilocal search for the defect's structures."]}}